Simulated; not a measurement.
{"property": "migration barrier of a dopant or an impurity", "host": "Si", "host_structure": "diamond-cubic", "guest": "W", "defect": "interstitial W", "charge": 1, "unpaired_electrons": 1, "choice_of_charge": "A rough first look in r²SCAN tried the charges +2, +1 and 0. This one was taken as the lowest of those over part of the gap. It needn't be the stable one at a given Fermi level.", "definition": "The highest point of the lowest path that was found on which the guest can travel without end in at least one direction, counted from the defect's lowest form (a form is a relaxed local minimum), at a fixed charge and spin. As for diffusion in equilibrium, the path needn't pass through that form, though a guest that starts there has to get out of it first. The guest may take a host atom's site while that atom stays beside it (within 3.3 Å for the lowest form, unless the path has a lower one, and about 4.7 Å on the way, or 0.3 Å more in the larger cell). It leaves out the energy to form the defect, and any trapping at others.", "method": "Plane-wave PAW DFT in our DFT code, on the host's r²SCAN lattice, with the supercell fixed and all atoms free. Forms were relaxed from many starts and joined by climbing-image elastic bands, in r²SCAN at 420 eV, in 64 sites with 2×2×2 k-points. The search then went on from its low forms and hops in 216 sites with one mean-value k-point. In all it took 71 relaxations and 30 bands in r²SCAN. r²SCAN's barrier is from single points on the deciding structures, at 520 eV with 2×2×2 k-points. HSE06's adds to each of those the change from r²SCAN to HSE06 in the 64-site cell, where both relaxed the forms and the bands. HSE06 had no search of its own. The number of unpaired electrons was held, and a path on which it changes could be lower. A charged cell has a uniform background, and no correction, which would nearly cancel in a barrier. There is no zero-point, thermal, spin–orbit or added dispersion term.", "known_errors": "Against measured barriers of interstitials, r²SCAN missed 13 in covalent semiconductors, mostly silicon, by 0.11 eV on average (at worst 0.75 too low); 5 of H, Li and He in TiO₂, SnO₂ and In₂O₃ by 0.42 eV on average (at worst 1.15 too low); and 10 loosely measured ones, most in nitrides, by 0.43 eV on average (at worst 1.15 too low). HSE06 did about as well. None was of a halogen or in HfO₂, ZrO₂ or Al₂O₃, and a measured barrier can include trapping or be along a harder direction. The search can miss a lower form or path. A second one, with other random starts and twice the effort, moved 3 of 97 barriers by over 0.1 eV. VASP, on the same structures, came within 0.02 eV of 18 r²SCAN barriers of closed-shell defects in hosts with a gap, on average, and 0.11 at worst.", "doubts": ["Some of these results are doubtful; see the notes after them."], "migration_barrier_eV": {"r2SCAN": 2.16, "HSE06": 2.14}, "r2SCAN_barrier_is_for_travel": "in all three dimensions", "directions": {"about": "These are r²SCAN's as relaxed, and those by extent count from form A. Directions and planes are in the conventional cell, and stand for their equivalents, which together may span more dimensions than one path does. All but the lowest had a lighter search, and so are upper bounds.", "r2SCAN_barriers_by_extent_of_travel_eV": {"in all three dimensions": 2.18}}, "path": {"about": "Structures and energies here are r²SCAN's as relaxed, before the final single points, and energies count from form A. A letter stands for all of a form's copies by symmetry, and a hop may be taken either way. Up to five of the lowest forms are listed, with those on the path. Other atoms than those named may lie well off their sites.", "forms": {"A": {"r2SCAN_energy_eV": 0.0, "is": "W between the sites. Nearest to the guest are 4 Si at 2.43 to 2.48 Å and 6 Si at 2.69 to 2.80 Å."}, "B": {"r2SCAN_energy_eV": 2.17, "is": "W between the sites. Nearest to the guest are 6 Si at 2.43 Å."}, "C": {"r2SCAN_energy_eV": 2.23, "is": "W on a site of Si, with a displaced Si atom 2.3 Å from it. Nearest to the guest are 5 Si at 2.32 to 2.47 Å."}, "D": {"r2SCAN_energy_eV": 2.31, "is": "W on a site of Si, with a displaced Si atom 2.5 Å from it. Nearest to the guest are 5 Si at 2.44 to 2.48 Å."}}, "hops": [{"hop": 1, "between": ["A", "B"], "largest_moves": "W by 1.2 Å", "r2SCAN_energies_along_it_eV": [0.0, 0.08, 1.04, 2.18, 2.13], "is_the_highest": true, "its_moments_or_occupations_change_on_the_way": true}], "a_sequence_of_hops_that_repeats": [1, 1], "at_the_highest_saddle": "Nearest to the guest are 6 Si at 2.44 to 2.47 Å and 1 Si at 3.05 Å."}, "other_spins_with_energies_over_this_lowest_form": [{"unpaired_electrons": 3, "lowest_form_eV": {"r2SCAN": 0.56, "HSE06": 0.61}, "top_of_its_path_eV": {"r2SCAN": 2.05, "HSE06": 1.92}}], "r2SCAN_as_relaxed_by_sites_in_the_supercell_eV": {"64": 2.21, "216": 2.18, "64, for the larger cell's form and saddle": 2.21}, "structures": {"about": "The cells are the host's r²SCAN ones. The atoms are those within 4.5 Å of the guest, in Å from it, as r²SCAN relaxed them. The saddle needn't lie beside the lowest form.", "space_group": "Fd-3m (227)", "conventional_cell_ang": [[5.444, 0.0, 0.0], [0.0, 5.444, 0.0], [0.0, 0.0, 5.444]], "supercell_ang": [[0.0, -16.332, 0.0], [-16.332, 0.0, 0.0], [0.0, 0.0, -16.332]], "lowest_form": ["W 0.00 0.00 0.00", "Si -1.43 1.38 -1.40", "Si -1.43 -1.40 1.39", "Si 1.36 -1.45 -1.45", "Si 1.38 1.45 1.45", "Si 2.69 0.01 0.01", "Si 0.01 2.75 0.02", "Si 0.00 0.02 2.76", "Si 0.00 -0.02 -2.77", "Si 0.00 -2.77 -0.02", "Si -2.80 -0.01 0.00", "Si 4.05 1.36 -1.36", "Si 4.05 -1.37 1.37"], "highest_saddle": ["W 0.00 0.00 0.00", "Si -0.94 2.04 -0.94", "Si 0.45 0.40 -2.37", "Si -2.37 0.40 0.45", "Si 2.06 -0.97 -0.94", "Si -0.94 -0.97 2.06", "Si 0.45 -2.39 0.45", "Si 1.77 1.73 1.78", "Si 0.47 3.23 0.47", "Si 3.27 0.42 0.47", "Si 0.47 0.42 3.27", "Si -0.93 -0.97 -3.68", "Si -3.68 -0.97 -0.93", "Si -0.93 -3.70 -0.93", "Si -2.28 -2.31 -2.28", "Si 1.83 1.80 -3.65", "Si -3.65 1.80 1.83", "Si 1.83 -3.68 1.83"]}, "notes_on_the_results": {"doubts": ["If the spin changes on the way, to 3 unpaired electrons, the barrier in r²SCAN could be as low as 2.05 eV. The crossing between the spins wasn't calculated.", "If the spin changes on the way, to 3 unpaired electrons, the barrier in HSE06 could be as low as 1.92 eV. The crossing between the spins wasn't calculated."]}, "warnings_in_any_run_including_those_set_aside": {"cutoff_below_recommended": "The cutoff of 420 eV is below the recommended 500 eV.", "lost_moment": "An atom or the cell lost its initial magnetic moment.", "changed_orbitals": "An atom's p, d or f electrons moved to other orbitals or atoms between two SCF runs.", "changed_spin": "The magnetic moment of an atom or the cell changed by 0.1 Bohr magnetons between two SCF runs.", "neb_electronic_states": "The barrier may be based on energies from two different electronic states.", "neb_end_point": "The last end point has a residual force of 0.0969 eV/Å, so the barrier from this end point is underestimated."}, "run_times": ["a first look at one charge, with several r²SCAN relaxations side by side, in our DFT code (65 atoms): 878 s on 16 vCPUs (AMD EPYC).", "a stretch of the search, which is many r²SCAN relaxations and elastic bands, in our DFT code, 5 runs (65 to 217 atoms): 3,101 to 6,785 s each on 16 vCPUs (AMD EPYC).", "r²SCAN single point, in our DFT code, 7 runs (65 atoms): 23 to 57 s each on 16 vCPUs (AMD EPYC).", "r²SCAN single point, at the higher cutoff and on the finer mesh, in our DFT code, 4 runs (217 atoms): 337 to 422 s each on 16 vCPUs (AMD EPYC).", "relaxations in r²SCAN and then in HSE06, in our DFT code, 2 runs (65 atoms): 337 to 552 s each on 16 vCPUs (AMD EPYC).", "elastic bands in r²SCAN and then in HSE06, with their ends' relaxations, in our DFT code, 2 runs (65 atoms): 1,157 to 1,947 s each on 16 vCPUs (AMD EPYC).", "HSE06 single point, in our DFT code, 2 runs (65 atoms): 142 to 252 s each on 16 vCPUs (AMD EPYC).", "elastic bands in r²SCAN and then in HSE06, with their ends' relaxations, in our DFT code (65 atoms): 1,089 s on 32 vCPUs (AMD EPYC)."]}